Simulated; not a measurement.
{"formula": "KTlBr4", "space_group": "Pnna", "property": "refractive index and optical absorption", "method": {"name": "r²SCAN+rVV10 by independent particles, moved to HSE06's gap, without excitons, local fields, phonons or spin–orbit coupling", "program": "dft", "known_error": "In our tests on 54 crystals with direct gaps over 1.2 eV, it missed the refractive index measured below the gap by 3% on average, while Abbe numbers were about a quarter too high, and absorption near the edge was often only half the measured."}, "notes": ["If p, d or f levels of Tl form a band edge, spin–orbit coupling mixes them, which can shrink the spread between polarisations.", "The onsets share the error of HSE06's gap. In our tests on 150 semiconductors to which it gave 1 to 4 eV, HSE06 missed the measured gap by 0.3 eV on average, and was up to about 1 eV too narrow in ionic ones.", "The remaining notes are on the crystal's structure and ground state.", "The gap of a halide in r²SCAN+rVV10 is typically 25 to 35% too narrow, by our tests.", "With spin–orbit coupling a gap in r²SCAN+rVV10 is usually too narrow, so it needn't be nearer the real one than the gap without."], "caution": "Some of these results are doubtful; see the notes after them.", "values": {"refractive_index_at_long_wavelengths": 1.94, "electronic_permittivity": 3.77, "refractive_index_at_589_nm": 2.06, "refractive_index_at_589_nm_by_polarisation": {"along a": 2.04, "along b": 2.08, "along c": 2.07}, "birefringence_at_long_wavelengths": 0.012, "birefringence_at_589_nm": 0.039, "abbe_number": 8.2, "onset_of_direct_absorption_at_1_per_μm_eV": 2.83, "onset_above_band_gap_eV": 0.03, "onset_of_direct_absorption_at_10_per_μm_eV": 3.3, "direct_absorption_at_589_nm_per_μm": 0, "efficiency_of_an_ideal_solar_cell_0.5_μm_thick_by_direct_absorption_percent": 6.6}, "structure": {"cell": {"a": 7.927, "b": 10.193, "c": 10.382}, "sites": [["K", "4d", 0.1779, 0.25, 0.25], ["Tl", "4c", 0.25, 0, 0.676], ["Br", "8e", 0.0088, 0.5462, 0.3232], ["Br", "8e", 0.1421, 0.6968, 0.959]], "relaxed_in": "r²SCAN+rVV10", "starting_structure": "a calculated one from the Materials Project"}, "ground_state": {"method": "r²SCAN+rVV10", "program": "dft", "energy_above_hull_meV_per_atom": 0, "magnetic_order": "none"}, "notes_on_the_results": {"notes": ["Every transition is moved up by 0.72 eV, which makes the least direct gap 2.80 eV, as in HSE06. That is also its band gap.", "The transition across r²SCAN+rVV10's least direct gap, at Γ, is allowed: its Kane energy 2|p|²/m is 2.33 eV, as a mean over polarisations (0.00 along a, 3.7 along b and 3.3 along c). That is summed over the 2 transitions within about 0.03 eV of the lowest.", "Some polarisation reaches 1 per μm at 2.81 eV, and at 3.00 eV all of them do, a spread of 0.19 eV. By axis, it is first reached at 3.00 eV along a, 2.83 eV along b and 2.81 eV along c.", "Up to 10 eV, the mean ε₂, smoothed, has peaks of 3.9 at 3.8 eV, 2.4 at 5.5 eV, 4.5 at 8.1 eV and 4.1 at 9.4 eV.", "Sunlight (AM1.5G) offers 3.1 mA/cm² above the band gap of 2.80 eV, of which a film 500 nm thick on a mirror, with no reflection at its front, absorbs 2.9. With only the radiative loss of a perfect absorber with that gap, a film's efficiency would be 6.6%.", "Spin–orbit coupling, which is left out, narrows the least direct gap by 0.15 eV, and may move the onsets by as much. The Abbe number would be lower, with the edge so near to blue light."]}, "run_times": {"this_property": ["HSE06 single point with band energies (24 atoms, 12 k-points, bands at 7 k-points): 52 s on 32 vCPUs (AMD EPYC).", "r²SCAN+rVV10 single point with independent-particle optics, 2 runs (24 atoms, 24 k-points): 25 s (1 k-point for the optics, 49 empty bands) and 5.9 min (143 empty bands) on 16 vCPUs (AMD EPYC).", "Together these used 2.1 vCPU-hours."]}}